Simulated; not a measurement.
{"formula": "TiNi6In", "space_group": "P-6m2", "property": "magnetic ground state among collinear orders", "method": {"name": "r²SCAN", "program": "dft", "known_error": "On metals of V to Ni other than oxides and halides in our tests, it told rightly whether a magnet has a net moment or is an antiferromagnet in 82 of 96, made strong magnets' net moments 14% too large on average, and gave moments to 13 of 22 that have no magnetic order. Its competing phases and elements may have used any of our builds. Put on one zero, their energies agreed within 0.13 meV per atom in nine of ten, but about one magnetic run in fifty ended in another state."}, "notes": ["The moments are spins alone, and a site's is that within a sphere whose radius is about 0.4 of its atom's shortest bond.", "A label such as Ni1 counts that element's sites, in the structure's order.", "Plain r²SCAN's moments in the antiferromagnetic metals that we tested were about right where the measured ones are large, but 1 to 2 μB too high where those are about 2 μB or less. Plain r²SCAN also gives moments, small or large, to many metals that have no magnetic order."], "caution": "Some of these results are doubtful; see the notes after them.", "structure": {"cell": {"a": 5.179, "c": 4.141}, "sites": [["Ti", "1a", 0, 0, 0], ["Ni", "3j", 0.509, 0.491, 0], ["Ni", "3k", 0.8289, 0.1711, 0.5], ["In", "1d", "1/3", "2/3", 0.5]], "relaxed_in": "r²SCAN", "starting_structure": "a calculated one from the Alexandria database"}, "values": {"magnetic_order": "antiferromagnetic", "kind_of_order_is_decided_in_this_method": false, "net_moment_μB_per_formula_unit": 0.0, "site_moments_μB": {"Ti": [0.04, -0.04], "Ni1": [0.18, -0.18], "Ni2": [0.19, -0.19, 0.16, -0.16]}, "list_of_orders": [{"order": "the ground state's order (spins opposed in 2/3 of the Ni2–Ni2 pairs at 2.65 Å)", "energy_meV_per_magnetic_atom": -1.0}, {"order": "no moments", "energy_meV_per_magnetic_atom": 0}]}, "ground_state": {"method": "r²SCAN", "program": "dft", "energy_above_hull_meV_per_atom": 85}, "notes_on_the_results": {"notes": ["By their coarse meshes of k-points, the list's energies can be several meV off.", "Another structure of this formula, one built by analogy with a form of TiNi₆Al, in space group P4/mmm, lies 60 meV per atom below the crystal.", "The magnetic order is undecided, since the lowest states are too close to rank with confidence. The values are for one of them. Spins are parallel out to 2.52 Å, and opposed in 2/3 of the Ni2–Ni2 pairs at 2.66 Å and in 2/3 of the Ni1–Ni1 pairs at 2.73 Å. Only some starts reach its moments, and DFT often gives such a metal moments that the real one lacks, so this one's may not be real.", "This is the lowest state found from 14 collinear starts. The list's distances and energies, per Ni, are from rougher runs with fewer k-points, on the structure relaxed from parallel spins. With the two compared states relaxed and with the full k-points, this state lies 0.6 meV per Ni below the state without moments."]}}